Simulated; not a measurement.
{"step": "TiI3* → TiI2* + I*", "face": "Al₃Ti(110)", "about": "Part of a network of reactions for the thermal atomic layer deposition of Al3Ti on itself. The slab was cut from the crystal at rev-vdW-DF2's lattice (a = 3.833, c = 8.610 Å), and is 8.1 Å thick, with its lowest 57% of atoms held and Al outermost. In rev-vdW-DF2 it had the lowest surface energy of 23 endings of 9 low-index faces that aren't polar, each in its smallest cell, at chemical potentials midway between those of the film's equilibria with its two neighbouring solids. In rev-vdW-DF2's tests of this slab with Cl, CO and an adatom, a finer k-mesh than the energies' moved an energy of adsorption by up to 0.03 eV (1.9%), a wider cell (where the site was the same) by 0.007 eV (0.5%), and more held layers by 0.07 eV (4.5%), where the percentages are of those energies' mean size.", "method": "Plane-wave PAW DFT in our DFT code. rev-vdW-DF2 made the structures and vibrations, from starts that learned potentials proposed, and r²SCAN+rVV10, optB88-vdW and RPBE are single points on those structures. optB88-vdW is close kin to rev-vdW-DF2, so their agreement shows little, and RPBE has no dispersion, so it binds large fragments too weakly. A star marks what is adsorbed. Each fragment is alone in its cell on a clean face, where a film that grows is crowded and rough. Energies are electronic, with no zero-point energy unless they say so. The slab is Al66Ti18, with its lowest 48 atoms held, in a cell of 1.40 nm² by 25 Å, with a dipole correction. Its k-mesh is 2×2 shifted for structures and 3×3 shifted for energies, which are extrapolated from a Gaussian smearing of 0.2 eV. Each energy had a search for lower electronic states. rev-vdW-DF2's also tested for a magnet, and the other methods have spin only where it found one. Wavenumbers are with the slab held still, so by the reduced mass the stretch of a bond to one of its atoms is too low, by up to about half where that atom is much the lighter. Reactants and products are each at their lowest found, and apart, from runs that aren't among those timed here. Atoms count as bonded within 1.22 times the sum of their covalent radii plus 0.1 Å, and hollows of different stacking aren't told apart.", "search": "The learned potential PET-MAD began 18 scans and 40 guesses with the bonds half made, and refined the lowest, which it also tried at 24 other places. Another learned potential climbed from 32 copies of the lowest tops. DFT tried 3 of the lowest paths, and a lower one may exist. Moves between sites and conformers are taken to be faster than the step. One calculator jumped between all these structures, which is the likely cause of any warning on its trajectory's energy.", "known_errors": ["Against 15 barriers of small molecules on Ru, Rh, Ir and NiAl, derived from measurements (three are those of functionals that match molecular beams, one of them RPBE), the mean absolute error was 0.41 eV (46% of the mean size) in rev-vdW-DF2, 0.50 (55%) in r²SCAN+rVV10, 0.35 (39%) in optB88-vdW and 0.16 (18%) in RPBE. On average rev-vdW-DF2 put the 7 from the gas 0.56 eV (77%) too low, the 5 splittings on the surface 0.29 eV (31%) too low and the 3 recombinations 0.28 eV (22%) too high. In rev-vdW-DF2, 29 differences between them of over 0.2 eV (0.87 on average) were 58% off, and 86% had the right sign. So rev-vdW-DF2 missed our pass mark (0.2 eV and 25%, with differences under 50% off and 85% right in sign). RPBE met it. Trends between faces are barely tested. No measured case had a halogen, a precursor or a large ligand, or was on Mo or a silicide.", "In all 26 whole reactions that were checked against tabulated enthalpies (of metal halides, carbonyls and RuO₄), all four methods put the way from the gaseous precursor to the film too far uphill, by a mean 1.6 to 1.9 eV a molecule (47% to 57% of the mean size). Their spread doesn't show this error, and how it's shared among the steps is unknown.", "A random 162 steps were searched again on PET-MAD alone, about three times as hard and from another seed. In rev-vdW-DF2 its top was over 0.1 eV lower (about 14% of a typical barrier) in 24, and that much higher in 11. Only 10 of the lower ones were converged saddles that lead to the products, and those were at most 0.5 eV lower.", "As a test of the program alone, VASP made r²SCAN+rVV10 single points on the same structures for 1099 steps of smaller fragments without spin. Its barriers differed from our DFT code's by a mean 0.004 eV (0.6% of their mean size), and by at most 0.03."], "outcome": "The top is a saddle that was converged on DFT's forces, with a negative curvature along its mode. DFT relaxations from its two sides gave the structures before and after it. Those could stop at 0.05 eV/Å, so either may be a shelf and no true minimum.", "top_above_the_reactants_eV": {"rev-vdW-DF2": 0.33, "r²SCAN+rVV10": 0.3, "optB88-vdW": 0.27, "RPBE": 0.21, "range": "0.12 eV, 43% of their mean size (0.06 eV without RPBE)"}, "reaction_energy_eV": {"rev-vdW-DF2": 0.16, "r²SCAN+rVV10": 0.1, "optB88-vdW": 0.13, "RPBE": 0.01, "range": "0.15 eV, of values near zero (0.06 eV without RPBE)", "signs": "too near zero to tell"}, "rates": {"about": "By transition-state theory, at kT/h over the highest in free energy of the top and the two sides, with no tunnelling, diffusion or count of equivalent paths. Where two fragments meet, a constant is per site, and is to be multiplied by both coverages. The adsorbate's atoms vibrate harmonically on a rigid slab, with imaginary modes and those under 50 cm⁻¹ raised to that, which understates the entropy of what is loosely bound.", "°C": [200, 300, 400], "forward": {"rev-vdW-DF2_zero_point_change_to_the_top_eV": 0.0, "rev-vdW-DF2_prefactor_over_the_top_at_300_°C_per_s": "1.4e+12", "log10_rate_constant_per_s": {"rev-vdW-DF2": [8.6, 9.3, 9.7], "r²SCAN+rVV10": [8.9, 9.5, 9.9], "optB88-vdW": [9.2, 9.7, 10.1], "RPBE": [9.9, 10.3, 10.6], "range": [1.3, 1.0, 0.9], "range_without_RPBE": [0.6, 0.4, 0.4]}}, "backward": {"rev-vdW-DF2_zero_point_change_to_the_top_eV": 0.0, "rev-vdW-DF2_prefactor_over_the_top_at_300_°C_per_s": "1.2e+12", "log10_rate_constant_per_s": {"rev-vdW-DF2": [10.3, 10.6, 10.8], "r²SCAN+rVV10": [10.0, 10.4, 10.6], "optB88-vdW": [10.6, 10.9, 11.1], "RPBE": [9.9, 10.3, 10.6], "range": [0.7, 0.6, 0.5], "range_without_RPBE": [0.6, 0.5, 0.5]}}}, "in_rev-vdW-DF2": {"apart": {"TiI3*": "Ti to 4 Al and 1 Ti; I to 1 Al (×2); I to 2 Al", "TiI2*": "Ti to 4 Al and 1 Ti; I to 1 Al (×2)", "I*": "I to 2 Al"}, "along_the_path": {"before": {"eV_against_the_top_on_the_structures_mesh": -0.32, "parting_Ti1–I3_Å": 2.79, "bonded": "Ti to 4 Al and 1 Ti; I to 1 Al (×3)"}, "top": {"eV_against_the_top_on_the_structures_mesh": 0.0, "parting_Ti1–I3_Å": 4.68, "bonded": "Ti to 4 Al and 1 Ti; I to 1 Al (×3)"}, "after": {"eV_against_the_top_on_the_structures_mesh": -0.16, "parting_Ti1–I3_Å": 5.76, "bonded": "Ti to 4 Al and 1 Ti; I to 1 Al (×2); I to 2 Al"}}, "at_the_top": {"bonds_to_the_slab_Å": {"Ti1–Ti(s)": [2.6], "Ti1–Al(s)": [2.83, 2.86, 2.9, 2.91], "I2–Al(s)": [2.89], "I3–Al(s)": [2.62], "I4–Al(s)": [2.86]}, "own_bonds_Å": {"Ti1–I2": 2.7, "Ti1–I4": 2.71}, "bader_charge_e": -0.91, "bader_charges_e": {"Ti1": 0.94, "I2": -0.58, "I3": -0.69, "I4": -0.58}, "work_function_eV": {"clean": 4.3, "with_it": 4.69}, "d_band_centre_of_the_bonded_atoms_when_clean_eV": 1.23, "moment_of_the_cell_μB": 0.95, "largest_move_of_a_slab_atom_Å": 0.17, "wavenumbers_cm-1": "17i 18 22 30 41 59 74 95 115 120 221 257", "structure_Å": "Ti1 0.00 0.00 1.29; I2 -1.76 -1.40 2.79; I3 3.75 -2.38 2.76; I4 1.65 1.52 2.81; Ti(s) 0.00 -0.01 -1.31; Al(s) -1.40 -2.23 0.05; Al(s) 1.40 2.22 0.05; Al(s) 1.34 -2.18 0.00; Al(s) -1.37 2.15 0.05; Al(s) 4.08 -2.15 0.17"}}, "run_times": ["a search for a fragment's poses with the learned potential PET-MAD (88 atoms): 271 s on 16 vCPUs (AMD EPYC).", "a search for a step's saddles with the learned potential PET-MAD (88 atoms): 399 s on 16 vCPUs (AMD EPYC).", "rev-vdW-DF2 search for a saddle and its ends in our DFT code, with the learned potential PET-MAD choosing the steps, 2 runs (88 atoms): 719 to 1,368 s each on 16 vCPUs (Intel Xeon).", "rev-vdW-DF2 relaxation of a slab in our DFT code (84 atoms): 22 s on 16 vCPUs (AMD EPYC).", "rev-vdW-DF2 single point on a slab in our DFT code, with a search for lower electronic states, 3 runs (84 to 88 atoms): 16 to 274 s each on 16 vCPUs (AMD EPYC, Intel Xeon).", "r²SCAN+rVV10 single point on a slab in our DFT code, with a search for lower electronic states, 2 runs (84 to 88 atoms): 87 to 1,037 s each on 16 vCPUs (AMD EPYC).", "optB88-vdW single point on a slab in our DFT code, with a search for lower electronic states, 2 runs (84 to 88 atoms): 23 to 175 s each on 16 vCPUs (AMD EPYC).", "RPBE single point on a slab in our DFT code, with a search for lower electronic states, 2 runs (84 to 88 atoms): 21 to 106 s each on 16 vCPUs (AMD EPYC).", "searches for saddles and their ends with a learned potential, and not DFT (88 atoms): 5 s on one shared H100.", "rev-vdW-DF2 force constants of an adsorbate by finite differences in our DFT code (88 atoms): 637 s on 16 vCPUs (Intel Xeon)."]}